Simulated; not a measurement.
{"material": "amorphous SiO₂/largely crystalline HfO₂ with an oxide layer of 50% Pa and 50% Ti, at 3.6×10¹⁴ cations/cm²", "family": "thinner and thicker dipole layers between amorphous silica and largely crystalline hafnia", "design": {"dopant": "Pa", "codopant": "Ti", "share": 50, "cations": 4}, "added_cations_1e14_per_cm2": {"Pa": 1.81, "Ti": 1.81}, "method": "Learned potentials made this structure. NEP89 quenched the two films, and PET-MAD relaxed them, and then, with every mass set to 25 u, melted the middle of the stack at 5000 K, held it at 3200 K for 4.5 ps, cooled it to 1400 K in 9 ps and then to 100 K, and relaxed it. r²SCAN at 500 eV (PAW, Γ point, dipole correction) then relaxed it for up to 12 steps, towards 0.12 eV/Å. Atoms tagged 0 stayed where the potentials put them, and those tagged 2 moved as one body. The undoped stacks' and crystalline oxides' values were calculated beforehand in the DFT code, with the same PAW files. A threshold shift is the vacuum step of a blank, which is the same stack with a layer of HfO₂, less this stack's. The blank's layer has as many cations as this one. What HSE06 adds to the blank is taken from a blank with eight. No cell was tested for whether bonds still join the silica to the hafnia.", "check_against_measurements": "At this dose the method failed its check. With La, Al and Y, mean shifts from the blank were 0.165 V off, where predicting no shift gives 0.166, though the three came out in the measured order. From the stack with no layer, which wasn't the check's zero, they were 0.05 V off. The measured values were interpolated or scaled from other doses, and the other elements and quantities are unchecked at this one. No measured shift was compared for Pa. Measured with Ti alone, in other stacks: about +0.25 V for 1 nm of its oxide (Maeng et al., Applied Physics Letters 96, 082905, 2010).", "limits": "There is no silicon channel, gate metal or fixed charge, and the layer was put at the interface by hand. The potentials have no explicit long-range electrostatics. PET-MAD's energies favour large dipoles more than r²SCAN's do, so it probably exaggerates differences between layers. The slab's free faces can set its gap. The melt's height is fixed by an assumed volume for each oxide, which the added thickness mostly repeats.", "note": "This is one small glass. Its step scatters from glass to glass by 0.6 to 1.2 V, depending on the layer, so only the mean of many is a prediction. A state's shares are as the DFT code divides it among the atoms, and another division would give other shares.", "zero_of_the_shifts": "The blank only adds HfO₂ to HfO₂, which should shift nothing, yet its vacuum step lies 0.21 ± 0.05 V from that of the stack with no layer, for an unknown cause. So the zero of these shifts is unsure by about that much, and those from the blank were mostly more negative than the measured ones. This layer's mean shift is negative from the blank and positive from the stack with no layer, so the calculation doesn't show which way it moves a threshold.", "threshold_shift_of_all_cells_V": {"mean": -0.113, "standard_error": 0.058, "cells": 128, "mean_from_the_stack_with_no_layer": 0.1}, "r2SCAN": {"vacuum_step_hafnia_less_silica_eV": -2.099, "slab_gap_eV": 2.965, "highest_filled_state_shares": {"O": 0.95, "Si": 0.02, "Hf": 0.02, "Ti": 0.01, "Pa": 0.0}, "lowest_empty_state_shares": {"O": 0.13, "Si": 0.0, "Hf": 0.02, "Ti": 0.0, "Pa": 0.85}, "threshold_shift_V": 0.67, "largest_force_left_eV_per_angstrom": 0.102, "dopants": {"Pa": {"effective_coordination_number": 6.69, "oxygen_bond_angstrom": 2.231, "share_of_its_oxygens_on_Si": 0.0, "share_of_its_oxygens_on_Hf": 0.93}, "Ti": {"effective_coordination_number": 4.22, "oxygen_bond_angstrom": 1.857, "share_of_its_oxygens_on_Si": 0.67, "share_of_its_oxygens_on_Hf": 0.44}}, "Si_O_Si_bridges": 42, "oxygens_on_one_Si": 12, "O_O_bonds": 0}, "structure_from_the_learned_potentials": {"cell_angstrom": [10.5, 10.5, 28.0], "elements": "O O O O O Si Si O O O O O O O Si O O Si O O O Si Si Si Si O O Si O O O Si O Si O O O O O O O Si O O O Si O Si O O Si Si O O Si O Si O O Si Si O O O Si O Si O O Si O Si O O O O Hf Hf O Hf Hf O O O O O O O O Hf O O Hf Hf O Hf O Hf Hf O O O Hf O Hf Hf O Hf O Hf O O O O Hf O Hf Hf O Hf O Hf O Hf O O O O O O O O O O O O O O O Hf Hf Hf O O Ti O O O Ti O Pa Pa O O O O O", "tags": "0001000011000001111000010111010011111001001001101011111011010011100111102112122122111112222121222111112112221121221212221112111222121122212121121111111111111", "positions_angstrom": [[8.595, 2.858, 5.28], [7.49, 2.323, 7.59], [4.572, 2.184, 7.875], [2.987, 8.168, 13.99], [8.938, 7.068, 8.532], [7.246, 3.088, 6.181], [4.482, 1.883, 6.286], [7.182, 4.684, 6.464], [6.68, 9.81, 14.899], [4.465, 0.432, 9.693], [0.291, 10.341, 7.945], [3.583, 8.041, 5.828], [9.866, 8.601, 6.239], [5.073, 6.066, 6.392], [10.054, 2.414, 5.882], [10.05, 4.448, 11.62], [2.037, 4.776, 11.916], [4.521, 2.037, 9.536], [3.197, 2.661, 10.376], [5.875, 2.416, 5.602], [7.478, 7.368, 6.43], [3.532, 6.531, 6.432], [8.811, 2.454, 8.512], [2.922, 9.774, 14.091], [6.568, 6.095, 6.967], [8.746, 3.763, 9.415], [2.02, 10.167, 10.24], [1.576, 0.001, 11.756], [2.935, 6.519, 7.953], [3.571, 5.094, 9.887], [10.207, 0.818, 5.544], [3.209, 9.513, 6.416], [4.499, 4.154, 12.278], [10.047, 8.409, 11.691], [0.695, 9.296, 12.417], [8.798, 8.255, 12.705], [9.034, 1.148, 9.451], [2.65, 5.409, 5.619], [6.499, 6.269, 8.588], [5.724, 2.596, 10.448], [4.184, 0.282, 6.04], [2.167, 3.931, 6.16], [0.967, 5.552, 9.641], [8.343, 9.506, 8.057], [10.048, 2.59, 7.492], [7.628, 6.854, 9.577], [2.944, 10.459, 12.628], [9.527, 10.202, 8.954], [7.796, 3.327, 11.856], [0.786, 3.398, 5.456], [3.332, 4.113, 11.155], [2.865, 7.15, 15.24], [9.766, 9.222, 10.277], [4.216, 8.521, 10.385], [0.721, 5.469, 11.246], [2.064, 4.099, 7.794], [3.454, 9.701, 9.563], [2.48, 0.968, 16.993], [1.741, 9.798, 5.82], [8.615, 4.315, 10.916], [8.673, 8.107, 7.263], [3.147, 9.31, 8.018], [0.277, 6.967, 11.603], [5.39, 6.835, 12.036], [5.562, 8.236, 11.273], [3.262, 2.797, 5.755], [2.335, 5.307, 8.865], [8.008, 5.819, 10.753], [5.747, 9.359, 12.463], [5.653, 10.37, 13.735], [6.9, 8.127, 10.319], [0.245, 10.005, 6.355], [4.013, 2.751, 22.653], [5.138, 2.749, 19.061], [7.687, 1.099, 17.024], [1.571, 2.751, 22.714], [9.022, 1.008, 18.592], [2.72, 4.5, 22.288], [9.22, 8.0, 20.699], [8.196, 8.584, 14.587], [0.132, 6.249, 21.189], [9.261, 9.755, 22.649], [5.131, 6.24, 18.972], [0.116, 8.016, 17.121], [2.766, 8.043, 16.676], [5.167, 9.758, 18.991], [10.337, 2.755, 18.983], [9.26, 2.754, 22.652], [6.819, 2.752, 22.706], [2.719, 1.0, 22.287], [6.5, 1.002, 20.888], [8.011, 8.281, 16.652], [7.966, 4.502, 22.28], [3.743, 4.5, 18.572], [1.571, 9.748, 22.712], [0.134, 2.752, 21.183], [9.223, 1.008, 20.696], [1.256, 9.748, 17.288], [3.782, 0.997, 18.581], [2.412, 4.467, 16.982], [10.429, 0.825, 17.132], [6.328, 4.031, 13.875], [2.72, 7.999, 22.289], [5.969, 1.344, 13.218], [1.123, 6.167, 17.286], [5.382, 6.252, 21.179], [6.496, 4.502, 20.89], [7.967, 8.001, 22.281], [10.332, 4.584, 17.068], [6.439, 2.727, 17.466], [3.972, 1.002, 20.702], [2.625, 2.735, 18.807], [6.82, 6.253, 22.705], [4.013, 9.754, 22.659], [9.116, 8.058, 18.527], [3.971, 8.006, 20.702], [3.897, 7.982, 18.556], [7.969, 1.002, 22.279], [1.248, 1.001, 20.898], [0.135, 9.75, 21.182], [10.33, 6.256, 19.037], [8.983, 4.526, 18.578], [2.634, 9.655, 18.738], [5.382, 2.752, 21.18], [7.86, 6.363, 18.525], [1.598, 10.18, 14.966], [7.836, 2.792, 18.907], [1.246, 4.503, 20.902], [1.573, 6.25, 22.72], [4.016, 6.252, 22.656], [10.417, 9.734, 19.031], [6.821, 9.753, 22.707], [5.381, 8.076, 17.085], [2.618, 6.319, 18.684], [9.218, 4.508, 20.697], [3.969, 4.506, 20.699], [9.261, 6.251, 22.661], [7.649, 4.387, 16.905], [1.248, 7.996, 20.9], [6.491, 9.897, 17.272], [5.382, 9.753, 21.184], [5.434, 5.718, 13.629], [9.368, 10.228, 14.572], [6.498, 8.003, 20.89], [6.107, 2.936, 12.34], [5.205, 1.05, 17.126], [0.713, 1.247, 12.344], [7.863, 9.733, 18.764], [0.241, 0.791, 14.126], [1.489, 6.35, 15.304], [6.429, 6.197, 16.872], [1.166, 2.716, 17.031], [4.317, 10.316, 14.674], [5.137, 4.37, 17.074], [0.481, 2.326, 15.007], [4.202, 6.21, 15.151], [6.92, 6.762, 14.707]]}, "structure_after_r2SCAN": {"cell_angstrom": [10.5, 10.5, 28.0], "elements": "O O O O O Si Si O O O O O O O Si O O Si O O O Si Si Si Si O O Si O O O Si O Si O O O O O O O Si O O O Si O Si O O Si Si O O Si O Si O O Si Si O O O Si O Si O O Si O Si O O O O Hf Hf O Hf Hf O O O O O O O O Hf O O Hf Hf O Hf O Hf Hf O O O Hf O Hf Hf O Hf O Hf O O O O Hf O Hf Hf O Hf O Hf O Hf O O O O O O O O O O O O O O O Hf Hf Hf O O Ti O O O Ti O Pa Pa O O O O O", "tags": "0001000011000001111000010111010011111001001001101011111011010011100111102112122122111112222121222111112112221121221212221112111222121122212121121111111111111", "positions_angstrom": [[8.595, 2.858, 5.28], [7.49, 2.323, 7.59], [4.572, 2.184, 7.875], [3.18, 8.289, 13.726], [8.938, 7.068, 8.532], [7.246, 3.088, 6.181], [4.482, 1.883, 6.286], [7.182, 4.684, 6.464], [6.863, 9.826, 14.752], [4.581, 0.422, 9.668], [0.291, 10.341, 7.945], [3.583, 8.041, 5.828], [9.866, 8.601, 6.239], [5.073, 6.066, 6.392], [10.054, 2.414, 5.882], [10.091, 4.569, 11.668], [2.123, 4.726, 11.914], [4.602, 2.029, 9.515], [3.3, 2.63, 10.4], [5.875, 2.416, 5.602], [7.478, 7.368, 6.43], [3.532, 6.531, 6.432], [8.811, 2.454, 8.512], [3.084, 9.89, 13.898], [6.568, 6.095, 6.967], [8.836, 3.788, 9.392], [2.087, 10.267, 10.14], [1.665, 0.14, 11.635], [2.935, 6.519, 7.953], [3.591, 5.074, 9.859], [10.207, 0.818, 5.544], [3.209, 9.513, 6.416], [4.631, 4.177, 12.213], [10.246, 8.437, 11.614], [0.834, 9.411, 12.332], [8.972, 8.227, 12.574], [9.02, 1.145, 9.454], [2.65, 5.409, 5.619], [6.499, 6.269, 8.588], [5.834, 2.623, 10.362], [4.184, 0.282, 6.04], [2.167, 3.931, 6.16], [0.98, 5.528, 9.66], [8.343, 9.506, 8.057], [10.048, 2.59, 7.492], [7.642, 6.849, 9.561], [3.05, 10.663, 12.489], [9.527, 10.202, 8.954], [7.938, 3.282, 11.788], [0.786, 3.398, 5.456], [3.422, 4.1, 11.135], [3.113, 7.276, 14.981], [9.872, 9.214, 10.224], [4.233, 8.536, 10.356], [0.833, 5.489, 11.276], [2.064, 4.099, 7.794], [3.517, 9.735, 9.524], [2.792, 1.067, 16.758], [1.741, 9.798, 5.82], [8.707, 4.346, 10.888], [8.673, 8.107, 7.263], [3.147, 9.31, 8.018], [0.558, 7.039, 11.603], [5.444, 6.822, 11.902], [5.606, 8.244, 11.184], [3.262, 2.797, 5.755], [2.335, 5.307, 8.865], [8.019, 5.816, 10.745], [5.844, 9.351, 12.372], [5.815, 10.383, 13.61], [6.953, 8.159, 10.259], [0.245, 10.005, 6.355], [4.384, 2.841, 22.383], [5.499, 2.842, 18.79], [8.008, 1.18, 16.773], [1.942, 2.84, 22.444], [9.35, 1.081, 18.332], [3.092, 4.589, 22.018], [9.592, 8.089, 20.43], [8.389, 8.609, 14.412], [0.503, 6.339, 20.92], [9.633, 9.844, 22.38], [5.492, 6.326, 18.693], [0.432, 8.102, 16.871], [3.048, 8.169, 16.41], [5.516, 9.874, 18.742], [10.704, 2.841, 18.698], [9.632, 2.844, 22.382], [7.191, 2.841, 22.437], [3.091, 1.089, 22.017], [6.872, 1.092, 20.619], [8.287, 8.278, 16.454], [8.338, 4.591, 22.011], [4.092, 4.593, 18.299], [1.942, 9.838, 22.442], [0.505, 2.841, 20.914], [9.594, 1.098, 20.426], [1.575, 9.835, 17.036], [4.123, 1.09, 18.314], [2.733, 4.565, 16.737], [10.748, 0.912, 16.884], [6.487, 4.023, 13.789], [3.091, 8.088, 22.02], [6.176, 1.337, 13.09], [1.455, 6.244, 17.031], [5.753, 6.342, 20.91], [6.867, 4.592, 20.62], [8.338, 8.09, 22.012], [10.671, 4.663, 16.812], [6.791, 2.824, 17.191], [4.344, 1.092, 20.432], [2.988, 2.837, 18.53], [7.191, 6.342, 22.435], [4.384, 9.844, 22.389], [9.461, 8.136, 18.285], [4.343, 8.095, 20.433], [4.213, 8.091, 18.295], [8.341, 1.092, 22.009], [1.62, 1.09, 20.628], [0.507, 9.839, 20.913], [10.702, 6.336, 18.78], [9.33, 4.61, 18.322], [2.985, 9.748, 18.485], [5.754, 2.841, 20.911], [8.227, 6.43, 18.319], [1.766, 10.253, 14.8], [8.192, 2.867, 18.643], [1.618, 4.592, 20.632], [1.944, 6.339, 22.45], [4.387, 6.342, 22.386], [10.768, 9.816, 18.778], [7.192, 9.842, 22.438], [5.683, 8.179, 16.857], [2.976, 6.426, 18.414], [9.589, 4.597, 20.427], [4.34, 4.595, 20.43], [9.633, 6.34, 22.391], [7.985, 4.494, 16.695], [1.62, 8.086, 20.631], [6.796, 9.987, 17.042], [5.753, 9.842, 20.914], [5.628, 5.722, 13.483], [9.515, 10.274, 14.437], [6.869, 8.092, 20.621], [6.242, 2.938, 12.239], [5.532, 1.143, 16.857], [0.757, 1.356, 12.203], [8.215, 9.811, 18.5], [0.366, 0.872, 13.983], [1.748, 6.457, 15.045], [6.768, 6.301, 16.694], [1.492, 2.807, 16.794], [4.472, 10.392, 14.527], [5.475, 4.474, 16.809], [0.701, 2.414, 14.82], [4.441, 6.335, 14.958], [7.14, 6.792, 14.542]]}, "run_times": ["melt and quench of 2 cells with the learned potential PET-MAD, 64 runs (157 atoms): 2,881 to 5,072 s each on 4 vCPUs (AMD EPYC, Intel Xeon).", "r²SCAN relaxation, 128 runs (157 atoms): 194 to 1,286 s each on 16 vCPUs (AMD EPYC, Intel Xeon).", "HSE06 single point, 4 runs (157 atoms): 409 to 692 s each on 16 vCPUs (AMD EPYC)."]}